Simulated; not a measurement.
{"formula": "MgBeO2", "space_group": "Pna2_1", "property": "point defect", "of": {"defect": "Li on Mg's site"}, "method": {"name": "HSE06 supercell at one k-point, with the atoms held where r²SCAN left them after a search in PBEsol, and corrected for its size", "program": "VASP 6.6.1, with our DFT code for the band gap and the permittivities, and pydefect 0.10.1 for the correction", "known_error": "Only two deep acceptors' levels were checked, which were 0.06 and 0.13 eV deeper than measured; it binds localised holes less deeply than our study in r²SCAN, by up to 2 eV in the widest gaps."}, "notes": ["Charges from +3 to −1 were calculated, in a supercell of 128 atoms whose images lie 11.1 Å apart. There, at one mean-value k-point, away from Γ, VASP relaxed 16 defect structures with PBEsol, and then, with r²SCAN, the best at each charge that the defect held. A relaxation stops, often at its first step in the second functional, once it is predicted to gain under 4 meV more in the first or 8 meV in the second, and that gain is counted. One that runs out of steps may have up to 50 meV left. The size correction (after Kumagai and Oba) uses a static permittivity of 6.5 to 7.8 by axis.", "Only the nearest neighbours are listed, so longer bonds may be left out.", "The remaining notes are on the crystal's structure and ground state.", "The gap in r²SCAN is typically 20 to 30% too narrow, by our tests."], "caution": "Some of these results are doubtful; see the notes after them.", "structure": {"cell": {"a": 5.135, "b": 6.017, "c": 4.679}, "sites": [["Mg", "4a", 0.099, 0.1213, 0], ["Be", "4a", 0.0703, 0.6247, 0.0152], ["O", "4a", 0.0468, 0.5982, 0.3634], ["O", "4a", 0.1083, 0.1504, 0.4261]], "relaxed_in": "r²SCAN", "starting_structure": "a calculated one from the Alexandria database"}, "values": {"host_band_gap_eV": 6.55, "stable_charges": [0, -1], "further_charges_may_be_stable": true, "transition_levels": [{"charges": "0/-1", "above_valence_band_eV": 1.0, "below_conduction_band_eV": 5.55}]}, "ground_state": {"method": "r²SCAN", "program": "our DFT code", "energy_above_hull_meV_per_atom": 103, "magnetic_order": "none"}, "notes_on_the_results": {"notes": ["VASP then ran HSE06 on two of the defect's structures and on the perfect cell, with the atoms held. Those are the states that were stable in r²SCAN or might become so, and the hybrid hasn't tested any other charge. The valence-band top is the perfect cell's highest level, moved by r²SCAN's step from its k-point to the true top, and the gap of 6.6 eV is HSE06's by our DFT code.", "As the Fermi level rises through the gap, the defect's charge goes from 0 to −1. (0/−1) lies 1.00 eV above the valence-band top and 5.55 eV below the conduction-band bottom. No positive state was found to be stable in the gap (but no starting structure put a second hole into the first one's distortion).", "Counting from the valence-band top, the study from r²SCAN's energies, in the same gap, has (0/−1) at 1.85 eV. That study's energy at a charge of 0 isn't plain r²SCAN's, whose self-interaction tends to spread a carrier. The trapped hole's energy is taken from its orbital, as calculated in the same structure without that carrier.", "At a charge of −1, it has 4 O at 1.91 to 2.05 Å, where Mg had 4 O at 1.93 to 2.00 Å. At a charge of 0, with one unpaired electron and 71% of the atoms' spin on one O, it has 3 O at 1.85 to 1.95 Å, where Mg had 4 O at 1.93 to 2.00 Å (of which 1 O is now 2.51 Å away), and lies 0.4 Å off the site.", "With self-interaction taken out, the study in r²SCAN traps a hole 1.85 eV from the valence-band top, at a charge of 0. Methods can differ by half an eV or more on such a carrier, even on one structure.", "HSE06 often makes so wide a gap too narrow, by a few tenths of an eV or, in the widest, by over 2 eV, so levels may lie further from one edge or both than is given, and one just inside the true gap may be missed."]}, "run_times": {"this_property": ["Our DFT code, r²SCAN single point (16 atoms, 72 k-points): 13 s on 4 vCPUs (Intel Xeon).", "Our DFT code, HSE06 single point with band energies (16 atoms, 36 k-points, bands at 1 k-point): 20 s on 16 vCPUs (Intel Xeon).", "Our DFT code, r²SCAN single point with band energies (16 atoms, 180 k-points, bands at 4 k-points): 17 s on 4 vCPUs (Intel Xeon).", "Our DFT code, r²SCAN DFPT Γ-point phonons, permittivity and Born charges with their ground state (16 atoms, 72 k-points, further k-points of its own for the field's response): 23 s on 16 vCPUs (AMD EPYC).", "pydefect, finite-size charge corrections, 26 runs: 2 to 3 s each on 4 vCPUs, summing to 61 s.", "Its runs, timed or not, include those on the perfect crystal, and the semilocal search for the defect's structures."]}}